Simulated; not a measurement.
{"formula": "Y2NiPt3Si4", "space_group": "P-4m2", "property": "relaxed structure and formation energy", "method": {"name": "r²SCAN", "program": "dft", "known_error": "On alloys and other crystals with few anions or none in our tests, it missed measured formation enthalpies by 0.05 eV per atom and volumes by 1.5% on average. Its competing phases and elements may have used any of our builds. Put on one zero, their energies agreed within 0.13 meV per atom in nine of ten, but about one magnetic run in fifty ended in another state."}, "notes": ["A learned potential took the relaxation's first steps, and DFT finished it. No distortion of lower symmetry was looked for, except any that an order of spins or orbitals brings, so the crystal may be unstable against one.", "The values with spin–orbit coupling rest on a further run, with no atom moved. All the others leave it out.", "The hull is built from a list of measured and predicted phases of these elements, in the same method. Most of those were relaxed by a learned potential and then loosely by DFT, which in a few left the potential's cell as it was.", "In our tests the cohesive energies of 22 transition metals missed by 0.4 eV per atom on average, and a compound carries its elements' errors in proportion.", "The states at the Fermi level are averaged over about 0.1 eV.", "A label such as Pt1 counts that element's sites, in the structure's order.", "The formation energy is relative to hcp Y (ferromagnetic in r²SCAN, unlike the real metal; the moments lower that metal by about 40 meV per Y atom), ferromagnetic fcc Ni, fcc Pt and diamond Si.", "Our list of phases has no other structure of this formula, so none was compared."], "values": {"formation_energy_eV_per_atom": -1.094, "energy_above_hull_meV_per_atom": 2, "cohesive_energy_eV_per_atom": 5.95, "band_gap_eV": 0.0, "states_at_fermi_level_per_eV_per_atom": 0.48, "unenhanced_sommerfeld_coefficient_mJ_per_K2_per_mol_of_atoms": 1.12, "density_g_per_cm3": 9.31, "volume_Å3_per_atom": 16.65, "magnetic_order": "none", "formation_energy_with_spin_orbit_eV_per_atom": -1.09, "band_gap_with_spin_orbit_eV": 0.0, "states_at_fermi_level_with_spin_orbit_per_eV_per_atom": 0.48, "dimensions_of_bonding": 3, "is_polar": false, "nearest_neighbours_Å": {"Ni–Si": 2.41, "Pt–Si": 2.41, "Y–Si": 3.13}, "neighbours": {"Y": "8 Si (4 at 3.13 and 4 at 3.25 Å), 6 Pt (4 at 3.15 and 2 at 3.18 Å) and 2 Ni at 3.18 Å [1 more Si at 3.70 Å]", "Ni": "4 Si at 2.41 Å, 4 Pt at 2.90 Å and 4 Y at 3.18 Å", "Pt1": "4 Si at 2.41 Å, 4 Ni at 2.90 Å and 4 Y at 3.18 Å", "Pt2": "5 Si at 2.41 Å and 4 Y at 3.15 Å", "Si1 and Si2": "4 Pt at 2.41 Å, 4 Si at 2.90 Å and 4 Y at 3.25 Å", "Si3": "2 Ni at 2.41 Å, 3 Pt at 2.41 Å and 4 Y at 3.13 Å [1 more Y at 3.70 Å]"}, "shortest_distances_of_other_pairs_Å": {"Pt–Pt": 3.86}, "lowest_mixture_of_other_formulas": [{"formula": "YPt2Si2", "space_group": "P4/nmm", "share_of_atoms": 0.667, "formation_energy_eV_per_atom": -1.167, "structure_is_from": "the Materials Project"}, {"formula": "Y2Ni3PtSi4", "space_group": "P-4m2", "share_of_atoms": 0.333, "formation_energy_eV_per_atom": -0.953, "structure_is_from": "Alexandria"}], "energy_above_that_mixture_meV_per_atom": 2}, "structure": {"cell": {"a": 4.1, "c": 9.906}, "sites": [["Y", "2g", 0, 0.5, 0.2456], ["Ni", "1a", 0, 0, 0], ["Pt", "1b", 0.5, 0.5, 0], ["Pt", "2g", 0, 0.5, 0.6289], ["Si", "1c", 0.5, 0.5, 0.5], ["Si", "1d", 0, 0, 0.5], ["Si", "2g", 0, 0.5, 0.8724]], "relaxed_in": "r²SCAN", "before_relaxation": {"source": "a calculated one from the Alexandria database", "space_group": "P-4m2", "cell": {"a": 4.14, "c": 9.902}, "sites": [["Y", "2g", 0, 0.5, 0.2456], ["Ni", "1a", 0, 0, 0], ["Pt", "1b", 0.5, 0.5, 0], ["Pt", "2g", 0, 0.5, 0.6283], ["Si", "1c", 0.5, 0.5, 0.5], ["Si", "1d", 0, 0, 0.5], ["Si", "2g", 0, 0.5, 0.8727]]}}, "notes_on_the_results": {"notes": ["The relaxed crystal is itself among the listed phases, one from Alexandria.", "No lower state came from starting with parallel or opposed spins."]}, "run_times": {"relaxation_and_ground_state": ["The learned potential PET-OMat, first guess at the structure, which DFT may not use (10 atoms): 9 s on 4 vCPUs (AMD EPYC).", "r²SCAN single point, 10 runs: from 11 s (10 atoms, 196 k-points, light settings) to 69 s (20 atoms, 98 k-points, spin-polarised, light settings) on 4 vCPUs (AMD EPYC), summing to 4.5 min.", "r²SCAN single point (20 atoms, 128 k-points, spin-polarised, light settings): 26 s on 16 vCPUs (AMD EPYC).", "r²SCAN relaxation (10 atoms, 256 k-points, 4 steps): 10 s on 16 vCPUs (AMD EPYC).", "r²SCAN single point with band energies (10 atoms, 256 k-points, bands at 148 k-points): 12 s on 16 vCPUs (AMD EPYC).", "r²SCAN single point with density of states (10 atoms, 147 k-points, 1,176-point k-mesh for the density of states): 19 s on 4 vCPUs (AMD EPYC).", "r²SCAN+SOC single point with density of states (10 atoms, 147 k-points, 1,176-point k-mesh for the density of states): 30 s on 16 vCPUs (AMD EPYC).", "Together these used 41 vCPU-minutes."]}}